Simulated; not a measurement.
{"formula": "SrCa3Hf4O12", "space_group": "Pm", "property": "relaxed structure and formation energy", "method": {"name": "r²SCAN", "program": "dft", "known_error": "On oxides and halides in our tests, it missed measured formation enthalpies by 0.07 eV per atom and volumes by 1% on average. Its competing phases and elements may have used any of our builds. Put on one zero, their energies agreed within 0.13 meV per atom in nine of ten, but about one magnetic run in fifty ended in another state."}, "notes": ["A learned potential took the relaxation's first steps, and DFT finished it. No distortion of lower symmetry was looked for, except any that an order of spins or orbitals brings, so the crystal may be unstable against one.", "The values with spin–orbit coupling rest on a further run, with no atom moved. All the others leave it out.", "The hull is built from a list of measured and predicted phases of these elements, in the same method. Most of those were relaxed by a learned potential and then loosely by DFT, which in a few left the potential's cell as it was.", "In our tests the cohesive energies of 22 transition metals missed by 0.4 eV per atom on average, and a compound carries its elements' errors in proportion.", "A label such as Ca1 counts that element's sites, in the structure's order.", "The formation energy is relative to fcc Sr (ferromagnetic in r²SCAN, unlike the real metal; the moments lower that metal by about 8 meV per Sr atom), fcc Ca, hcp Hf and O₂ molecules.", "Our list of phases has no other structure of this formula, so none was compared.", "The relaxed crystal is itself among the listed phases, one from the Materials Project.", "The gap in r²SCAN is typically 20 to 30% too narrow, by our tests."], "structure": {"cell": {"a": 5.61, "b": 8.022, "c": 5.752, "beta": 89.91}, "sites": [["Sr", "1a", -0.0015, 0, -0.0039], ["Ca", "1a", 0.4754, 0, 0.5063], ["Ca", "1b", 0.4986, 0.5, 0.415], ["Ca", "1b", 0.9782, 0.5, 0.9064], ["Hf", "2c", 0.4884, 0.2531, 0.9591], ["Hf", "2c", 0.9896, 0.2522, 0.4565], ["O", "1a", 0.5664, 0, 0.9201], ["O", "1a", 0.8894, 0, 0.4405], ["O", "1b", 0.0891, 0.5, 0.4894], ["O", "1b", 0.3858, 0.5, 1.0015], ["O", "2c", 0.1965, 0.2093, 0.7491], ["O", "2c", 0.2914, 0.1982, 0.2582], ["O", "2c", 0.6947, 0.3063, 0.6648], ["O", "2c", 0.7904, 0.3024, 0.1591]], "relaxed_in": "r²SCAN", "before_relaxation": {"source": "a calculated one from the Materials Project", "space_group": "Pm", "cell": {"a": 5.647, "b": 8.085, "c": 5.792, "beta": 90.03}, "sites": [["Sr", "1a", 0, 0, 0], ["Ca", "1a", 0.4763, 0, 0.5041], ["Ca", "1b", 0.4991, 0.5, 0.415], ["Ca", "1b", 0.9769, 0.5, 0.9135], ["Hf", "2c", 0.4883, 0.2524, 0.9587], ["Hf", "2c", 0.9893, 0.252, 0.4588], ["O", "1a", 0.5679, 0, 0.925], ["O", "1a", 0.8894, 0, 0.4381], ["O", "1b", 0.0868, 0.5, 0.4897], ["O", "1b", 0.3873, 0.5, 0.9927], ["O", "2c", 0.1988, 0.2054, 0.7467], ["O", "2c", 0.2872, 0.1997, 0.2552], ["O", "2c", 0.6951, 0.3039, 0.6655], ["O", "2c", 0.7859, 0.3038, 0.1628]]}}, "values": {"formation_energy_eV_per_atom": -3.645, "energy_above_hull_meV_per_atom": 8, "cohesive_energy_eV_per_atom": 7.02, "band_gap_eV": 4.97, "gap_is_direct": true, "least_direct_gap_eV": 4.97, "density_g_per_cm3": 7.14, "volume_Å3_per_atom": 12.94, "magnetic_order": "none", "formation_energy_with_spin_orbit_eV_per_atom": -3.643, "band_gap_with_spin_orbit_eV": 4.89, "least_direct_gap_with_spin_orbit_eV": 4.89, "dimensions_of_bonding": 3, "is_polar": true, "nearest_neighbours_Å": {"Hf–O": 2.07, "Ca–O": 2.34, "Sr–O": 2.46}, "neighbours": {"Sr": "8 O at 2.46 to 2.85 Å [2 more O at 3.22 to 3.26 Å]", "Ca1 and Ca2": "8 O at 2.34 to 2.90 Å [more O from 3.31 Å]", "Ca3": "8 O at 2.35 to 2.78 Å", "Hf1 and Hf2": "6 O at 2.07 to 2.10 Å [HfO₆ octahedron, angles 86 to 94°]", "O1 and O2": "2 Hf at 2.09 to 2.10 Å (149 to 153° apart), 1 Ca at 2.35 to 2.44 Å and 1 Sr at 2.46 to 2.63 Å", "O3 and O4": "2 Hf at 2.07 to 2.08 Å (145 to 147° apart) and 2 Ca at 2.34 to 2.48 Å", "O5": "2 Hf at 2.07 Å (153° apart), 1 Sr at 2.46 Å and 2 Ca at 2.69 and 2.78 Å", "O6 and O8": "2 Hf at 2.08 to 2.09 Å (147 to 148° apart), 2 Ca (1 at 2.37 to 2.39 and 1 at 2.71 to 2.83 Å) and 1 Sr at 2.74 to 2.85 Å", "O7": "2 Hf at 2.09 Å (149° apart) and 3 Ca (1 at 2.39, 1 at 2.62 and 1 at 2.90 Å)"}, "shortest_distances_of_other_pairs_Å": {"Ca–Hf": 3.26, "Sr–Hf": 3.33, "Sr–Ca": 3.88, "Ca–Ca": 3.91, "Hf–Hf": 3.96}, "lowest_mixture_of_other_formulas": [{"formula": "CaHfO3", "space_group": "Pnma", "share_of_atoms": 0.75, "formation_energy_eV_per_atom": -3.654, "structure_is_from": "the Materials Project"}, {"formula": "SrHfO3", "space_group": "Pnma", "share_of_atoms": 0.25, "formation_energy_eV_per_atom": -3.652, "structure_is_from": "the Materials Project"}], "energy_above_that_mixture_meV_per_atom": 8}, "notes_on_the_results": {"notes": ["Through its 8 O, Sr shares faces with 2 Hf, edges with 4 Ca and 4 Hf, and corners with 6 Ca and 2 Hf. Through its 8 O, Ca1 shares faces with 2 Hf, edges with 2 Sr, 2 Ca and 4 Hf, and corners with 2 Sr, 4 Ca and 2 Hf. Through its 8 O, Ca2 shares faces with 2 Hf, edges with 4 Ca and 4 Hf, and corners with 4 Sr, 2 Ca and 2 Hf. Through its 8 O, Ca3 shares faces with 2 Hf, edges with 2 Sr, 2 Ca and 4 Hf, and corners with 6 Ca and 2 Hf. Through its 6 O, Hf1 shares faces with 2 Ca, edges with 2 Sr and 2 Ca, and corners with 2 Ca and 6 Hf (Hf–O–Hf 145 to 153°). Through its 6 O, Hf2 shares faces with 1 Sr and 1 Ca, edges with 4 Ca, and corners with 1 Sr, 1 Ca and 6 Hf (Hf–O–Hf 147 to 153°).", "No moments survive from a start with parallel spins.", "The band gap is direct, at Γ."]}, "run_times": {"relaxation_and_ground_state": ["The learned potential PET-MAD, first guess at the structure, which DFT may not use (20 atoms): 18 s on 4 vCPUs (AMD EPYC).", "r²SCAN single point, 3 runs (20 atoms): from 11 s (24 k-points) to 55 s (150 k-points) on 4 vCPUs (Intel Xeon), summing to 91 s.", "r²SCAN relaxation (20 atoms, 36 k-points, 5 steps): 24 s on 4 vCPUs (AMD EPYC 9R45).", "r²SCAN single point with band energies, 2 runs (20 atoms, 36 k-points): 23 s (bands at 5 k-points) and 63 s (bands at 98 k-points) on 4 vCPUs (Intel Xeon).", "r²SCAN+SOC single point with band energies (20 atoms, 24 k-points, bands at 12 k-points): 1.8 min on 4 vCPUs (Intel Xeon 6975P-C).", "Together these used 22 vCPU-minutes."]}}